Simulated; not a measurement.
{"formula": "Ca2SnGe2", "space_group": "P4/mbm", "property": "phonon-limited electrical resistivity", "method": {"name": "Harmonic phonons and their coupling to the electrons by linear response in r²SCAN, without spin–orbit coupling, and then the Boltzmann equation, whose result our own script scales to the converged plasma energy", "program": "dft", "known_error": "In our tests it gave 0.35 to 1.6 times the measured resistivities of 37 compounds, and typically 0.85 times."}, "notes": ["The mesh of phonons stands for a supercell 14 Å wide. The electrons' smearing of 0.4 eV, with which the phonons were calculated, can hide a weak charge-density wave. For the sums over the Fermi surface, the phonons and their coupling were interpolated onto a much denser mesh.", "The resistivity that is given without an axis is the inverse of the conductivity's mean over directions, the mean free path is a mean too, and the plasma energy a root mean square.", "In our tests on 20 superconductors, λ in r²SCAN was typically 1.5 times the value inferred from experiment."], "caution": "Some of these results are doubtful; see the notes after them.", "structure": {"cell": {"a": 7.414, "c": 4.457}, "sites": [["Ca", "4g", 0.1773, 0.6773, 0], ["Sn", "2b", 0, 0, 0.5], ["Ge", "4h", 0.381, 0.881, 0.5]], "relaxed_in": "r²SCAN", "starting_structure": "a calculated one from the Materials Project"}, "values": {"resistivity_300K_microohm_cm": 39, "resistivity_by_axis_300K_microohm_cm": {"a": 35, "c": 53}, "resistivity_rise_300K_percent_per_K": 0.35, "resistivity_77K_microohm_cm": 7.5, "resistivity_of_8nm_wire_along_best_of_three_axes_300K_microohm_cm": 51, "current_weighted_mean_free_path_300K_nm": 5.4, "drude_lifetime_300K_fs": 7.2, "electronic_thermal_conductivity_by_wiedemann_franz_300K_W_per_m_K": 19, "plasma_energy_eV": 4.1, "plasma_energy_by_axis_eV": {"a": 4.5, "c": 3.2}, "root_mean_square_fermi_speed_1e6_m_per_s": 0.65, "states_of_both_spins_at_fermi_level_per_eV_per_atom": 0.38, "electron_phonon_coupling_lambda": 0.56, "transport_electron_phonon_coupling": 0.58, "phonon_energy_below_which_half_of_the_transport_coupling_lies_meV": 12, "phonon_energy_below_which_half_of_the_resistivity_at_77K_lies_meV": 11}, "ground_state": {"method": "r²SCAN", "program": "dft", "energy_above_hull_meV_per_atom": 19, "magnetic_order": "none"}, "notes_on_the_results": {"notes": ["In μΩ cm, the resistivity is 1207 times the transport coupling, λ_tr, over the square of the plasma energy in eV, times 0.98 for how fully 300 K excites the phonons, and times 0.99 for the rest: the current favours the states that scatter least, and the bands change within kT of the Fermi level. The rise with temperature and the value at 77 K are by Ziman's formula, which at 77 K lay 10 to 80% above the full Boltzmann equation in our tests.", "The wire is a square one along a, the best of three directions at right angles, whose walls scatter every electron diffusely. Wires in other directions may differ: in our two tests on cubic metals, they gave up to 7% more in NiAl, and about twice as much in ReO₃.", "The mean free path isn't scaled to the converged plasma energy, and its convergence with the mesh for the Fermi surface wasn't checked. With an eighth of the points on the mesh for the Fermi surface, the resistivity comes out 2% lower, and changes by up to 3% along single directions, and the wire's differs by 2%. The full mesh's density of states is within 3% of the converged one. The phonons' own mesh wasn't refined. At q = (0.5, 0, 0) and q = (0.5, 0, 0.5) in the reciprocal axes of the cell that is given, where a distortion would double the primitive cell, the phonons are merely interpolated, so an instability there could be missed."]}, "run_times": {"this_property": ["r²SCAN single point, 2 runs (10 atoms): 5 s (45 k-points) and 18 s (350 k-points) on 4 vCPUs (AMD EPYC).", "r²SCAN relaxation (10 atoms, 160 k-points, 2 steps): 7 s on 16 vCPUs (AMD EPYC).", "r²SCAN DFPT electron–phonon coupling with its ground state, Boltzmann resistivity and Eliashberg equations (10 atoms, 64 k-points, 8-point q-mesh, 1,728-point fine k- and q-mesh): 32 min on 60 vCPUs (Intel Xeon).", "Together these used 33 vCPU-hours."]}}